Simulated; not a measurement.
{"formula": "KYCdSe3", "space_group": "Cmcm", "property": "orbital make-up of the electronic states", "method": {"name": "r²SCAN+rVV10, with Löwdin's projections of the states", "program": "our DFT code", "known_error": "In our tests on 61 crystals, our DFT code and VASP agreed within 0.05 eV on a centre and 1 point on a share nine times in ten, but another choice of orbitals often changes a share by 10 to 60% of itself, and typically moves a centre by 0.1 eV, or by 0.3 for an early metal's d and 0.7 for a metal's p."}, "notes": ["Our DFT code projects the states on free atoms' orbitals, made orthogonal by Löwdin's method, and our own script averages over energy, so counts and shares are approximate.", "A shell's centre is the mean energy of the middle 80% of its filled states, over all its element's atoms, and its marks are the means around their 10% and 90% points. Its count includes its share of the bonds, so a formally empty shell has one too.", "In our tests against measurement (in arXiv:1505.05245 and arXiv:2007.11150), r²SCAN put the d states of Zn and Cd 1.6 to 3.2 eV too high.", "Energies are from the valence-band top, and states are counted down to −17 eV. A shell may have gaps between its marks, so its centre is a mean and needn't be a level. Weight in a distant band can pull a mark far out, and the centre too.", "The shares of the highest filled and the lowest empty state are means over any states that are degenerate with them. Those within 0.3 eV can differ, since a flatter band nearby can outweigh that state.", "The rest of the states lies in shells that aren't named, such as most elements' outer s, or in no orbital, as between the atoms. At the lowest empty state it is so large that the named shells are a poor description. Most metals' empty p shells aren't projected on, so their neighbours' counts and shares take in part of that weight.", "The d shell of Y is wide enough to take in part of the neighbours' states, so its weight in the filled states can be too high.", "These states are calculated without spin–orbit coupling, which would split Se 4p.", "The remaining notes are on the crystal's structure and ground state.", "The gap in r²SCAN+rVV10 is typically 20 to 30% too narrow, by our tests."], "values": {"filled_shells": {"K 3p": {"electrons_per_atom": 6.0, "centre_eV": -13.37, "lower_mark_eV": -13.5, "upper_mark_eV": -13.2}, "Y 4d": {"electrons_per_atom": 1.8, "centre_eV": null, "lower_mark_eV": null, "upper_mark_eV": -1.1}, "Cd 4d": {"electrons_per_atom": 10.0, "centre_eV": -8.11, "lower_mark_eV": -8.3, "upper_mark_eV": -8.0}, "Se 4p": {"electrons_per_atom": 4.9, "centre_eV": -1.68, "lower_mark_eV": -3.5, "upper_mark_eV": -0.5}}, "shares_within_0.3_eV_of_the_valence_band_top_percent": {"Se 4p": 95, "Y 4d": 1, "Cd 4d": 1, "the rest": 2}, "shares_within_0.3_eV_of_the_conduction_band_bottom_percent": {"Y 4d": 61, "Se 4p": 11, "the rest": 28}, "shares_of_the_highest_filled_state_percent": {"Se 4p": 97, "Cd 4d": 2, "the rest": 1}, "shares_of_the_lowest_empty_state_percent": {"Se 4p": 15, "Y 4d": 11, "the rest": 74}}, "structure": {"cell": {"a": 4.215, "b": 14.544, "c": 11.045}, "sites": [["K", "4c", 0, 0.2526, 0.25], ["Y", "4a", 0, 0, 0], ["Cd", "4c", 0, 0.5391, 0.25], ["Se", "4c", 0, 0.9275, 0.25], ["Se", "8f", 0, 0.369, 0.5496]], "relaxed_in": "r²SCAN+rVV10", "starting_structure": "a calculated one from the Alexandria database"}, "ground_state": {"method": "r²SCAN+rVV10", "program": "our DFT code", "energy_above_hull_meV_per_atom": 51, "magnetic_order": "none"}, "notes_on_the_results": {"notes": ["Part of Y 4d lies far down, among the s bands, which pull its lower mark down to −10.7 eV, and can pull its centre too, which comes out at −2.81 eV, so neither is given as a value.", "The highest energy at which K 3p holds most of the states is −13.25 eV, and the next band begins 0.50 eV above that."]}, "run_times": {"this_property": ["Our DFT code, r²SCAN+rVV10 single point with density of states (12 atoms, 108 k-points, 980-point k-mesh for the density of states): 84 s on 16 vCPUs (Intel Xeon)."]}}